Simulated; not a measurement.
{"formula": "RbK2GeSe3", "space_group": "C2/m", "property": "Bader charges", "method": {"name": "r²SCAN+rVV10, with Bader's analysis of the density", "program": "our DFT code", "known_error": "In our tests on over 100 crystals, our DFT code's and VASP's mean charges of an element differed by 0.01 e in the median, and by about 0.3 e at most, in perchlorates, where our DFT code's match a calculation with all the electrons."}, "notes": ["A Bader charge is not an oxidation state: in a salt it's usually smaller, and in an alloy it also counts how the atoms share the space.", "Our own script averages the atoms' charges, and gives any maximum of the density on a bond between two like atoms of a non-metal or metalloid to those atoms.", "The remaining notes are on the crystal's structure and ground state.", "The gap in r²SCAN+rVV10 is typically 20 to 30% too narrow, by our tests."], "structure": {"cell": {"a": 9.061, "b": 12.955, "c": 8.453, "beta": 115.34}, "sites": [["Rb", "4g", 0, 0.1604, 0], ["K", "4f", 0.25, 0.25, 0.5], ["K", "4i", 0.2906, 0, 0.8205], ["Ge", "4i", 0.3855, 0, 0.3527], ["Se", "4i", 0.1341, 0, 0.3773], ["Se", "8j", 0.0908, 0.3514, 0.7962]], "relaxed_in": "r²SCAN+rVV10", "starting_structure": "a calculated one, made by putting other elements into a structure from the Materials Project or the Crystallography Open Database and relaxing it with the learned potential PET-OMat"}, "values": {"mean_charges_e": {"Rb": 0.78, "K": 0.81, "Ge": 0.78, "Se": -1.06}, "mean_basin_volumes_Å3": {"Rb": 28.3, "K": 23.6, "Ge": 16.9, "Se": 43.6}}, "ground_state": {"method": "r²SCAN+rVV10", "program": "our DFT code", "energy_above_hull_meV_per_atom": 6, "magnetic_order": "none"}, "run_times": {"this_property": ["Our DFT code, r²SCAN+rVV10 single point with Bader charges (14 atoms, 84 k-points): 20 s on 16 vCPUs (Intel Xeon)."]}}